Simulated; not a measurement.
{"formula": "Ba3GdLuS6", "space_group": "R-3c", "property": "Mössbauer parameters", "of": {"nucleus": "155Gd"}, "method": {"name": "r²SCAN+rVV10", "program": "dft", "known_error": "In our tests its isomer shifts missed 17 measured ones by 0.02 mm/s on average, of a range of 0.7."}, "notes": ["The parameters are for atoms at rest. Velocities are for the γ ray of 86.5 keV. The coupling is eQVzz, for the ground level's tabulated quadrupole moment Q of +1270 mb (Stone, IAEA, INDC(NDS)-0833, 2021).", "The isomer shift is against a source in SmPd₃, from the density at the nucleus by a straight line that is fitted to the measured shifts of 17 sites. Thirteen of those sites are in closely related silicides, and none is in an oxide. In our tests on three metals, Vzz was 0.4 to 1.6 times the measured one.", "Spin–orbit coupling is left out, which can move the gradients at and beside Gd and Lu. In our tests it moved some heavy elements' by next to nothing, and Bi's in Bi₂Se₃ by over half.", "The gradients are those of the magnetic state, whose order, uneven filling of the orbitals or slight distortion can give a site a gradient or an asymmetry that the structure's symmetry forbids.", "The remaining notes are on the crystal's structure and ground state.", "The gap in r²SCAN+rVV10 is typically 20 to 30% too narrow, by our tests.", "r²SCAN+rVV10 can choose the wrong magnetic order, or give one to a crystal that really has none."], "caution": "The crystal's structure or ground state is in some doubt; see the notes after the results.", "structure": {"cell": {"a": 12.154, "c": 14.005}, "sites": [["Ba", "18e", 0.3768, 0, 0.25], ["Gd", "6a", 0, 0, 0.25], ["Lu", "6b", 0, 0, 0], ["S", "36f", 0.0242, 0.1824, 0.3832]], "relaxed_in": "r²SCAN+rVV10", "starting_structure": "a guess, made by putting other elements into another crystal's structure, and relaxing or resizing it with learned potentials"}, "values": {"sites": {"Gd": {"isomer_shift_mm_per_s": 0.52, "quadrupole_coupling_mm_per_s": -7.89, "Vzz_1e21_V_per_m2": -17.9, "asymmetry": 0, "Vzz_axis": "along c"}}}, "ground_state": {"method": "r²SCAN+rVV10", "program": "dft", "energy_above_hull_meV_per_atom": 0, "magnetic_order": "ferromagnetic", "kind_of_order_is_decided_in_this_method": false}, "notes_on_the_results": {"notes": ["No hyperfine field is given, since in our tests at Eu and Gd its contact part was 3 to 8 times the whole measured field.", "The remaining notes are on the crystal's structure and ground state.", "The magnetic order is undecided, since the lowest states are too close to rank with confidence. The spins lie 7.0 Å or more apart and hardly couple, so they would be paramagnetic at all but the lowest temperatures.", "The gap depends on the order: in r²SCAN+rVV10 and on the same k-points, another state, with opposed spins and no net moment, has a gap that is 0.15 eV wider."]}, "run_times": {"this_property": ["r²SCAN+rVV10 single point with electric field gradients (22 atoms, 80 k-points, spin-polarised): 69 s on 16 vCPUs (Intel Xeon)."]}}